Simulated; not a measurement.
{"formula": "ThSnCl6", "space_group": "P-31c", "property": "Mössbauer parameters", "of": {"nucleus": "119Sn"}, "method": {"name": "r²SCAN+rVV10", "program": "dft", "known_error": "In our tests its isomer shifts missed 27 measured ones by 0.12 mm/s on average, and its splittings were typically a quarter off, and too large for tin(II)."}, "notes": ["The parameters are for atoms at rest. Velocities are for the γ ray of 23.87 keV. The splitting has the sign of eQVzz, for the excited level's tabulated quadrupole moment Q of −132 mb (Stone, IAEA, INDC(NDS)-0833, 2021).", "The isomer shift is against CaSnO₃ or SnO₂, from the density at the nucleus by a straight line that is fitted to the measured shifts of 27 sites. How well it ranks similar crystals hasn't been tested.", "Spin–orbit coupling is left out, which can move the gradients at and beside Th and Sn. In our tests it moved some heavy elements' by next to nothing, and Bi's in Bi₂Se₃ by over half.", "The remaining notes are on the crystal's structure and ground state.", "The gap of a halide in r²SCAN+rVV10 is typically 25 to 35% too narrow, by our tests.", "With spin–orbit coupling a gap in r²SCAN+rVV10 is usually too narrow, so it needn't be nearer the real one than the gap without."], "values": {"sites": {"Sn": {"isomer_shift_mm_per_s": 4.36, "quadrupole_splitting_mm_per_s": 0.03, "Vzz_1e21_V_per_m2": -0.39, "asymmetry": 0, "Vzz_axis": "along c"}}}, "structure": {"cell": {"a": 6.644, "c": 12.709}, "sites": [["Th", "2c", "1/3", "2/3", 0.25], ["Sn", "2b", 0, 0, 0], ["Cl", "12i", -0.0058, 0.3444, 0.1277]], "relaxed_in": "r²SCAN+rVV10", "starting_structure": "a calculated one, made by putting other elements into a structure from the Materials Project or the Crystallography Open Database and relaxing it with the learned potential PET-OMat"}, "ground_state": {"method": "r²SCAN+rVV10", "program": "dft", "energy_above_hull_meV_per_atom": 75, "magnetic_order": "none"}, "notes_on_the_results": {"notes": ["By Löwdin's projections, Sn's valence shell holds 1.95 s and 1.27 p electrons, of which the p orbital along the axis of Vzz holds 0.43 electrons, and the two across it 0.42 each on average. These counts move charge from anions to cations, so they compare only between sites with like neighbours, and to about 0.03 electron. In our tests an imbalance of under 0.2 electron followed the gradient poorly. In a few test crystals an s electron was worth about +3.6 mm/s of shift, and a p electron −0.4."]}, "run_times": {"this_property": ["r²SCAN+rVV10 single point with electric field gradients (16 atoms, 108 k-points): 7 s on 16 vCPUs (AMD EPYC).", "r²SCAN+rVV10 single point (16 atoms, 108 k-points): 12 s on 16 vCPUs (Intel Xeon).", "Together these used 5.1 vCPU-minutes."]}}